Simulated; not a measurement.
{"formula": "PaI3Br", "space_group": "C2/m", "property": "band gap", "method": {"name": "HSE06, without phonons or spin–orbit coupling", "program": "dft", "known_error": "We have no test on such magnets, and in our tests on four magnetic dioxides of actinides HSE06 missed the measured gap by 0.3 eV on average."}, "notes": ["Whether the gap is direct is judged in the zone of the magnetic cell, which is twice as large as the crystal's primitive cell and folds its bands.", "Spin–orbit coupling, which is left out, splits a partly filled f shell, and may change this gap markedly.", "The remaining notes are on the crystal's structure and ground state.", "Few compounds of Pa have been made, so a missing competing phase is likelier than usual.", "A partly filled 5f shell has several states in r²SCAN, and a calculation can end in one that is up to 0.1 eV per atom above the lowest, with another gap and another ranking of the magnetic orders. An order of the 5f electrons can distort a crystal far more here than it really does: in our tests it strained a cubic one by 3.5%.", "r²SCAN puts the filled 5f levels of protactinium too high and the empty ones too low, so the real gap may be much wider than r²SCAN's, as it was by 1.5 to 2 eV in our tests of three dioxides.", "r²SCAN+rVV10 can choose the wrong magnetic order, or give one to a crystal that really has none."], "caution": "The crystal's structure or ground state is in some doubt; see the notes after the results.", "structure": {"cell": {"a": 13.63, "b": 8.849, "c": 9.77, "beta": 133.15}, "sites": [["Pa", "4e", 0.25, 0.25, 0], ["I", "4i", 0.2172, 0, 0.1882], ["I", "8j", 0.042, 0.2524, 0.3182], ["Br", "4i", 0.2747, 0, 0.8339]], "relaxed_in": "r²SCAN+rVV10", "starting_structure": "a calculated one from the Alexandria database"}, "values": {"band_gap_eV": 2.75, "gap_type": "direct", "least_direct_gap_eV": 2.75, "band_gap_with_spin_orbit_eV": null}, "ground_state": {"method": "r²SCAN+rVV10", "program": "dft", "energy_above_hull_meV_per_atom": 47, "band_gap_eV": 0.87, "band_gap_with_spin_orbit_eV": 0.72, "magnetic_order": "antiferromagnetic"}, "notes_on_the_results": {"notes": ["HSE06 with spin–orbit coupling isn't set up here for magnets. The change that the coupling makes in r²SCAN+rVV10 would leave a gap of 2.60 eV, but what it does to this partly filled shell there needn't hold in HSE06.", "The remaining notes are on the crystal's structure and ground state.", "The crystal's relaxation began in space group Imma with 10 atoms in the primitive cell, and didn't keep that symmetry.", "The ground state's moments on protactinium are the spins alone, without the orbital moments that spin–orbit coupling brings. The real moments on protactinium, and their order, may be quite different, or they may vanish.", "The ground state's band edges weren't searched for again with spin–orbit coupling, so its gap with that may be too wide."]}, "run_times": {"this_property": ["HSE06 single point with band energies, 2 runs (20 atoms, 9 k-points, bands at 7 k-points, spin-polarised): 13 to 50 min each on 32 vCPUs (Intel Xeon).", "PBEsol+U single point, 2 runs (20 atoms, 4 k-points, spin-polarised): 33 s to 1.9 min each on 4 vCPUs (Intel Xeon).", "PBEsol+U search for the lowest filling of the orbitals (20 atoms, 4 k-points, spin-polarised, light settings): 5.5 min on 4 vCPUs (Intel Xeon).", "Together these used 34 vCPU-hours."]}}